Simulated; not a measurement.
{"formula": "BaSrS2", "space_group": "R-3m", "property": "large polarons", "method": {"name": "r²SCAN+rVV10, by Fröhlich's model and Feynman's solution of it, from the band masses, the Born charges and the vibrations at Γ, with the response to a field in r²SCAN", "program": "dft", "known_error": "In our tests on six simple semiconductors and halides, the electrons' coupling lay within 20% of the value that follows from measurements in five (listed by Devreese, arXiv:cond-mat/0004497) and was half of it in CuCl (whose measured phonon we took from memory), and holes, edges of d or f bands and compounds of Pb, Bi or Po weren't tested."}, "notes": ["Masses are in electron masses, at the polar phonons' energy from each band edge, and α is the Fröhlich coupling. The model leaves out short-range forces, which can trap a carrier whatever its α.", "Here k is in the reciprocal vectors of the cell that is given.", "The remaining notes are on the crystal's structure and ground state.", "The gap in r²SCAN+rVV10 is typically 20 to 30% too narrow, by our tests."], "values": {"electron_frohlich_coupling": 1.93, "electron_polaron_binding_meV": 67, "electron_polaron_mass_m_e": 0.65, "hole_frohlich_coupling": 2.67, "hole_polaron_binding_meV": 94, "hole_polaron_mass_m_e": 1.4, "mean_longitudinal_polar_phonon_meV": 34}, "structure": {"cell": {"a": 4.382, "c": 21.543}, "sites": [["Ba", "3a", 0, 0, 0], ["Sr", "3b", 0, 0, 0.5], ["S", "6c", 0, 0, 0.2453]], "relaxed_in": "r²SCAN+rVV10", "starting_structure": "a calculated one from the Alexandria database"}, "ground_state": {"method": "r²SCAN+rVV10", "program": "dft", "energy_above_hull_meV_per_atom": 13, "magnetic_order": "none"}, "notes_on_the_results": {"notes": ["ε∞ is 4.39 and ε₀ is 11.4, and 1/ε∞ − 1/ε₀, as a mean over directions, is 0.141. The longitudinal polar modes that screen most lie at about 34 meV.", "Electrons, at the zone-boundary point k = (0, 0.5, 1): the conductivity mass is 0.43, and α uses ⟨√m⟩² = 0.47. Summed over the polar modes, α is 1.93, and with a mean phonon of 34 meV the length √(ħ/2mω) is 15.5 Å. The polaron is bound by 67.1 meV, and its mass is 0.65. With the band's anisotropy, the coupling is taken to add to the polaron's mass as α = 2.14 would in a round band. By direction and band, the masses run from about 0.32 to 1.2 or more, so one mass stands for them only roughly.", "Holes, at Γ: the conductivity mass is 0.83, and α uses ⟨√m⟩² = 0.90, over 3 bands. Summed over the polar modes, α is 2.67, and with a mean phonon of 34 meV the length √(ħ/2mω) is 11.2 Å. The polaron is bound by 93.8 meV, and its mass is 1.4. The bands' mixing, which is left out, would make the polaron heavier. By direction and band, the masses run from about 0.28 to 1.9 or more, so one mass stands for them only roughly."]}, "run_times": {"this_property": ["r²SCAN+rVV10 finite-difference Γ-point phonons with their ground state (4 atoms, 108 k-points): 16 s on 4 vCPUs (Intel Xeon).", "r²SCAN DFPT permittivity and Born charges with their ground state (4 atoms, 108 k-points, further k-points of its own for the field's response): 11 s on 4 vCPUs (Intel Xeon).", "r²SCAN+rVV10 single point with band energies, 2 runs (4 atoms, 108 k-points): 6 s (bands at 98 k-points) and 6 s (bands at 56 k-points) on 4 vCPUs (Intel Xeon).", "Together these used 2.6 vCPU-minutes."]}}